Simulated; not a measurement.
{"material": "ZrO2 with Mg on 3.12% of the cation sites and Nb on 6.25% of the cation sites, stress-free", "wanted": "its permittivity, stiffness and piezoelectric constants", "series": ["Fluorite oxides with 1 Mg on cation sites and 2 Nb on cation sites, in a cell of 32 formula units, stress-free: the host changes", "ZrO2 with 1 X on cation sites and 2 Nb on cation sites, in a cell of 32 formula units, stress-free: the element X changes", "ZrO2 with n Mg on cation sites and 2n Nb on cation sites, in a cell of 32 formula units, stress-free: the number n changes"], "method": "Plane-wave PAW DFT in our DFT code, at 0 K, in a neutral periodic cell of 32 formula units, Zr29Nb2MgO64, with a smooth cutoff centred at 570 eV (510 in HSE06). Structures were searched with the learned potential PET-MAD, and relaxed on the forces of r²SCAN+rVV10. The cations are in one fixed quasi-random arrangement. The search for the tetragonal phase leans against forms in which Hf and Zr lose their eighth bond, so such a form can lie lower. The cell's edges are relaxed and its angles held, but for the monoclinic one. Values in r²SCAN, PBEsol, LDA and HSE06 are each relaxed again in that functional, on its own lattice. Gaps are between the last filled and the first empty level on four k-points that include Γ, after a search for lower electronic states. Optical permittivities and Born charges are by perturbation theory, on k-points that our DFT code refines. The ions' harmonic response, the stiffness and the Berry phases are by finite differences on the k-point (¼, ¼, ¼), and in HSE06 on those four points.", "definitions": "Permittivities are relative and at fixed strain, stiffnesses are at fixed field, and piezoelectric constants are the proper ones. All are those of one domain, with no part from moving walls, hopping defects or a change of phase. Axes 1, 2 and 3 are x, y and z, which lie along or near each cell's a, b and c. In the polar phase a is the long axis, and c points along the polarisation as counted from the fluorite structure. The tetragonal phase has a cell like the fluorite's, and its fourfold axis is that of its largest shift, which is usually a. d33f is along c, with the plane across it clamped. A mean is a third of the trace. The effective polar frequency is that at which one vibration with all the Born charges' strength would give the ions' part of the permittivity. The shifts are means along axis 3, for a field or a strain along it, and linearity is tested only there. Coordinations are Hoppe's effective ones.", "known_errors": ["Mean errors of r²SCAN+rVV10 against measurements at room temperature, with marks that were set beforehand: monoclinic and polar fluorites' static permittivity, 17% on 4 values (mark 25%); bulk yttria-stabilised zirconia's static permittivity, 21% on 4 values (mark 20%) and 44% on 1 change with doping, which misses; doped tetragonal and cubic films' static permittivity, 41% on 6 values (mark 25%), which misses; yttria-stabilised zirconia's optical permittivity, 9% on 1 value (mark 10%).", "For HfO2 and its alloys alone, the sizes were off by these amounts: static permittivity −31 to +145% (8 values).", "For ZrO2 and its alloys alone, the sizes were off by these amounts: static permittivity −11 to +27% (6 values); optical permittivity +9% (1 value).", "Laboratories differ by up to about half on these permittivities. Stiffnesses, piezoelectric constants, strained films and uncompensated vacancies weren't checked against measurements.", "Against denser k-meshes, in one or two doped cells, the semilocal permittivities, stiffnesses and e33 moved by 0.2% at most, and the shears' e by under 2%, but the one k-point splits tetragonal HfO2's two equal principal values by up to 6%.", "In 16 polar cells VASP, along our DFT code's patterns of shifts, differed on average by 2.9% in the ions' part of ε33, 3.7% in e33 and 0.6% in C33.", "In 3 doped hafnias, the standard deviation between two or three quasi-random arrangements was 0 to 2% in the monoclinic phase's mean static permittivity, 1 to 5% in the polar one's, 18 to 39% in the tetragonal one's and 7 to 43% in e33.", "In 5 doped zirconias, the standard deviation between two or three quasi-random arrangements was 0 to 1% in the monoclinic phase's mean static permittivity, 1 to 10% in the polar one's, 2 to 7% in the tetragonal one's and 3 to 32% in e33."], "phases": {"polar orthorhombic (Pca2₁)": {"mean_static_permittivity": {"r²SCAN+rVV10": 25.9, "r²SCAN": 26.8, "PBEsol": 27.2, "LDA": 25.3, "HSE06": 25.9}, "static_permittivity_11_22_33": {"r²SCAN+rVV10": [22.0, 28.0, 27.7], "r²SCAN": [22.4, 29.3, 28.9], "PBEsol": [23.3, 30.0, 28.4], "LDA": [21.9, 27.7, 26.2], "HSE06": [21.5, 28.2, 27.9]}, "mean_optical_permittivity": {"r²SCAN+rVV10": 5.11, "r²SCAN": 5.08, "PBEsol": 5.58, "LDA": 5.56, "HSE06": 4.72}, "e33_C_per_m2": {"r²SCAN+rVV10": -1.71, "r²SCAN": -1.57, "PBEsol": -1.59, "LDA": -1.8, "HSE06": -1.51}, "e31_C_per_m2": {"r²SCAN+rVV10": -1.97, "r²SCAN": -2.34, "PBEsol": -1.82, "LDA": -1.37, "HSE06": -2.46}, "e32_C_per_m2": {"r²SCAN+rVV10": -1.99, "r²SCAN": -2.03, "PBEsol": -1.86, "LDA": -1.76, "HSE06": -1.94}, "e15_C_per_m2": {"r²SCAN+rVV10": -0.29, "r²SCAN": -0.36, "PBEsol": -0.29, "LDA": -0.2, "HSE06": -0.39}, "e24_C_per_m2": {"r²SCAN+rVV10": 0.76, "r²SCAN": 0.77, "PBEsol": 0.81, "LDA": 0.79, "HSE06": 0.68}, "d33_pm_per_V": {"r²SCAN+rVV10": -2.7, "r²SCAN": -1.9, "PBEsol": -2.5, "LDA": -3.5, "HSE06": -1.7}, "d31_pm_per_V": {"r²SCAN+rVV10": -3.6, "r²SCAN": -5.5, "PBEsol": -3.3, "LDA": -1.3, "HSE06": -6.3}, "d32_pm_per_V": {"r²SCAN+rVV10": -3.2, "r²SCAN": -3.0, "PBEsol": -3.1, "LDA": -2.9, "HSE06": -2.5}, "d15_pm_per_V": {"r²SCAN+rVV10": -3.4, "r²SCAN": -4.6, "PBEsol": -3.6, "LDA": -2.3, "HSE06": -5.1}, "d24_pm_per_V": {"r²SCAN+rVV10": 9.0, "r²SCAN": 9.3, "PBEsol": 10.3, "LDA": 9.5, "HSE06": 7.9}, "d33f_pm_per_V": {"r²SCAN+rVV10": -4.65, "r²SCAN": -4.22, "PBEsol": -4.46, "LDA": -4.9, "HSE06": -3.9}, "C11_C22_C33_GPa": {"r²SCAN+rVV10": [358, 379, 368], "r²SCAN": [329, 377, 372], "PBEsol": [349, 366, 357], "LDA": [391, 385, 367], "HSE06": [321, 392, 388]}, "C23_C13_C12_GPa": {"r²SCAN+rVV10": [121, 101, 136], "r²SCAN": [120, 91, 123], "PBEsol": [121, 104, 136], "LDA": [128, 122, 159], "HSE06": [124, 87, 119]}, "C44_C55_C66_GPa": {"r²SCAN+rVV10": [85, 85, 121], "r²SCAN": [83, 78, 115], "PBEsol": [79, 80, 115], "LDA": [84, 90, 125], "HSE06": [86, 76, 115]}, "Hill_bulk_and_shear_moduli_GPa": {"r²SCAN+rVV10": [202, 106], "r²SCAN": [193, 102], "PBEsol": [199, 100], "LDA": [217, 107], "HSE06": [194, 104]}, "gap_eV": {"r²SCAN+rVV10": 3.55, "r²SCAN": 3.57, "PBEsol": 3.13, "LDA": 3.14, "HSE06": 4.76}, "lattice_constants_A": {"r²SCAN+rVV10": [5.262, 5.044, 5.072], "r²SCAN": [5.279, 5.055, 5.087], "PBEsol": [5.248, 5.035, 5.06], "LDA": [5.203, 4.999, 5.02], "HSE06": [5.263, 5.04, 5.072]}, "what_explains_them_in_r²SCAN+rVV10": {"volume_per_cation_site_A3": 33.65, "density_g_per_cm3": 5.983, "by_element": {"Nb": {"coordination": 6.5, "bond_A": 2.044, "bader_charge_e": 2.88, "mean_born_charge_e": 6.26, "shift_against_O_pm_per_MV_per_cm": 0.85, "shift_against_O_pm_per_percent_of_strain": -1.06}, "Zr": {"coordination": 6.7, "bond_A": 2.143, "bader_charge_e": 2.69, "mean_born_charge_e": 5.39, "shift_against_O_pm_per_MV_per_cm": 0.92, "shift_against_O_pm_per_percent_of_strain": -1.23}, "Mg": {"coordination": 6.3, "bond_A": 2.163, "bader_charge_e": 1.78, "mean_born_charge_e": 2.42, "shift_against_O_pm_per_MV_per_cm": 0.98, "shift_against_O_pm_per_percent_of_strain": -1.46}, "O": {"coordination": 3.4, "bond_A": 2.135, "bader_charge_e": -1.34, "mean_born_charge_e": -2.67}}, "largest_shear_stress_that_the_held_shape_leaves_GPa": 0.5, "anions'_mean_polar_shift_A": 0.284, "effective_polar_frequency_per_cm": 303, "ions'_part_of_the_permittivity_33": {"linear": 22.7, "between fields of ±1 MV/cm": 22.7}, "with_the_ions_clamped": {"e33_C_per_m2": 0.65, "C33_GPa": 424}, "ions'_part_of_e33_C_per_m2": {"linear": -2.36, "between strains of ±0.5%": -2.37}}}, "tetragonal (P4₂/nmc)": {"mean_static_permittivity": {"r²SCAN+rVV10": 51.7, "r²SCAN": 60.2, "PBEsol": 55.2, "LDA": 41.4, "HSE06": 56.8}, "static_permittivity's_principal_values": {"r²SCAN+rVV10": [18.7, 66.0, 70.3], "r²SCAN": [18.4, 78.8, 83.5], "PBEsol": [20.2, 69.6, 75.6], "LDA": [21.6, 49.1, 53.5], "HSE06": [18.8, 73.0, 78.7]}, "mean_optical_permittivity": {"r²SCAN+rVV10": 5.12, "r²SCAN": 5.09, "PBEsol": 5.6, "LDA": 5.62, "HSE06": 4.74}, "Hill_bulk_and_shear_moduli_GPa": {"r²SCAN+rVV10": [190, 65]}, "gap_eV": {"r²SCAN+rVV10": 3.87, "r²SCAN": 3.88, "PBEsol": 3.45, "LDA": 3.44, "HSE06": 5.09}, "lattice_constants_A": {"r²SCAN+rVV10": [5.201, 5.072, 5.072], "r²SCAN": [5.228, 5.082, 5.082], "PBEsol": [5.177, 5.061, 5.061], "LDA": [5.102, 5.025, 5.027], "HSE06": [5.206, 5.065, 5.065]}, "share_of_Hf_and_Zr_with_eight_bonds_of_those_that_vacancies_allow": {"r²SCAN+rVV10": 1.0, "r²SCAN": 1.0, "PBEsol": 1.0, "LDA": 1.0, "HSE06": 1.0}, "what_explains_them_in_r²SCAN+rVV10": {"volume_per_cation_site_A3": 33.45, "density_g_per_cm3": 6.019, "by_element": {"Nb": {"coordination": 4.3, "bond_A": 1.925, "bader_charge_e": 2.84, "mean_born_charge_e": 6.18, "shift_against_O_pm_per_MV_per_cm": 3.1}, "Zr": {"coordination": 6.7, "bond_A": 2.153, "bader_charge_e": 2.7, "mean_born_charge_e": 5.46, "shift_against_O_pm_per_MV_per_cm": 2.38}, "Mg": {"coordination": 5.5, "bond_A": 2.115, "bader_charge_e": 1.77, "mean_born_charge_e": 2.33, "shift_against_O_pm_per_MV_per_cm": 2.43}, "O": {"coordination": 3.2, "bond_A": 2.135, "bader_charge_e": -1.34, "mean_born_charge_e": -2.7}}, "largest_shear_stress_that_the_held_shape_leaves_GPa": 0.2, "anions'_mean_tetragonal_shift_along_a_b_c_A": [0.27, 0.04, 0.05], "effective_polar_frequency_per_cm": 203, "ions'_part_of_the_permittivity_33": {"linear": 60.7, "between fields of ±1 MV/cm": 60.9}}}, "monoclinic (P2₁/c)": {"mean_static_permittivity": {"r²SCAN+rVV10": 20.7, "r²SCAN": 21.0, "PBEsol": 21.5, "LDA": 20.3, "HSE06": 20.2}, "static_permittivity's_principal_values": {"r²SCAN+rVV10": [16.6, 21.9, 23.5], "r²SCAN": [17.0, 22.1, 23.9], "PBEsol": [17.4, 22.6, 24.6], "LDA": [16.4, 21.2, 23.2], "HSE06": [16.7, 21.1, 22.8]}, "mean_optical_permittivity": {"r²SCAN+rVV10": 4.95, "r²SCAN": 4.91, "PBEsol": 5.37, "LDA": 5.37, "HSE06": 4.55}, "Hill_bulk_and_shear_moduli_GPa": {"r²SCAN+rVV10": [164, 90]}, "gap_eV": {"r²SCAN+rVV10": 3.51, "r²SCAN": 3.47, "PBEsol": 3.05, "LDA": 3.09, "HSE06": 4.63}, "lattice_constants_A": {"r²SCAN+rVV10": [5.279, 5.11, 5.216], "r²SCAN": [5.323, 5.137, 5.207], "PBEsol": [5.286, 5.112, 5.195], "LDA": [5.231, 5.068, 5.165], "HSE06": [5.316, 5.133, 5.18]}, "what_explains_them_in_r²SCAN+rVV10": {"angles_deg": [90.0, 90.0, 99.1], "volume_per_cation_site_A3": 34.74, "density_g_per_cm3": 5.795, "by_element": {"Nb": {"coordination": 6.5, "bond_A": 2.046, "bader_charge_e": 2.88, "mean_born_charge_e": 6.28, "shift_against_O_pm_per_MV_per_cm": 0.68}, "Zr": {"coordination": 6.7, "bond_A": 2.139, "bader_charge_e": 2.68, "mean_born_charge_e": 5.32, "shift_against_O_pm_per_MV_per_cm": 0.58}, "Mg": {"coordination": 6.3, "bond_A": 2.163, "bader_charge_e": 1.78, "mean_born_charge_e": 2.41, "shift_against_O_pm_per_MV_per_cm": 0.82}, "O": {"coordination": 3.4, "bond_A": 2.133, "bader_charge_e": -1.33, "mean_born_charge_e": -2.64}}, "largest_shear_stress_that_the_held_shape_leaves_GPa": 0.3, "effective_polar_frequency_per_cm": 343, "ions'_part_of_the_permittivity_33": {"linear": 16.8, "between fields of ±1 MV/cm": 16.8}}}}, "changes": {"from": "ZrO2, stress-free", "the polar phase's mean static permittivity": {"r²SCAN+rVV10": 0.9, "r²SCAN": 1.0, "PBEsol": 0.8, "LDA": 0.8, "HSE06": 1.1, "methods_agree_on_the_sign": "yes"}, "the polar phase's e33, in C/m²": {"r²SCAN+rVV10": -0.05, "r²SCAN": -0.09, "PBEsol": -0.03, "LDA": -0.02, "HSE06": -0.1, "methods_agree_on_the_sign": "yes"}, "the polar phase's d33 with its plane clamped, in pm/V": {"r²SCAN+rVV10": -0.22, "r²SCAN": -0.32, "PBEsol": -0.17, "LDA": -0.14, "HSE06": -0.34, "methods_agree_on_the_sign": "yes"}, "the tetragonal phase's mean static permittivity": {"r²SCAN+rVV10": 3.0, "r²SCAN": 3.4, "PBEsol": 3.7, "LDA": 1.2, "HSE06": 4.5, "methods_agree_on_the_sign": "yes"}, "the monoclinic phase's mean static permittivity": {"r²SCAN+rVV10": 0.9, "r²SCAN": 0.9, "PBEsol": 0.9, "LDA": 0.8, "HSE06": 1.0, "methods_agree_on_the_sign": "yes"}}, "r²SCAN+rVV10_structure_of_the_polar_phase": {"cell_A": [[10.523, 0.0, 0.0], [0.0, 10.087, 0.0], [0.0, 0.0, 10.143]], "fractional_positions": {"Nb": "0.9830 0.9917 0.9998; 0.4857 0.4889 0.5051", "Zr": "0.9845 0.9917 0.4992; 0.0123 0.7561 0.7514; 0.0172 0.7568 0.2485; 0.9808 0.4909 0.9963; 0.9814 0.4913 0.5040; 0.0114 0.2615 0.7521; 0.0137 0.2608 0.2532; 0.7643 0.9904 0.7488; 0.7642 0.9940 0.2469; 0.7325 0.7511 0.9916; 0.7377 0.7567 0.4966; 0.7671 0.4924 0.2521; 0.7360 0.2636 0.9962; 0.7341 0.2630 0.5074; 0.4859 0.9915 0.0010; 0.4858 0.9900 0.5007; 0.5167 0.7560 0.7527; 0.5164 0.7568 0.2502; 0.4862 0.4893 0.9994; 0.5172 0.2600 0.7515; 0.5173 0.2582 0.2514; 0.2655 0.9926 0.7505; 0.2664 0.9914 0.2509; 0.2349 0.7576 0.0018; 0.2351 0.7591 0.5012; 0.2633 0.4932 0.7506; 0.2659 0.4898 0.2512; 0.2364 0.2579 0.9977; 0.2328 0.2577 0.5006", "Mg": "0.7683 0.4980 0.7411", "O": "0.8654 0.8592 0.8755; 0.8847 0.8553 0.6229; 0.8655 0.8557 0.3701; 0.8929 0.8634 0.1191; 0.9326 0.5937 0.8240; 0.8172 0.5917 0.5604; 0.9372 0.5887 0.3184; 0.8180 0.5922 0.0750; 0.8714 0.3508 0.8772; 0.8817 0.3547 0.6251; 0.8657 0.3550 0.3758; 0.8838 0.3546 0.1262; 0.9374 0.0852 0.8258; 0.8172 0.0903 0.5709; 0.9341 0.0896 0.3172; 0.8198 0.0866 0.0613; 0.6142 0.8963 0.8726; 0.6338 0.8876 0.6230; 0.6158 0.8960 0.3720; 0.6375 0.8898 0.1221; 0.6790 0.6599 0.8189; 0.5603 0.6511 0.5608; 0.6852 0.6620 0.3159; 0.5642 0.6586 0.0695; 0.6109 0.3859 0.8801; 0.6252 0.4014 0.6236; 0.6122 0.3984 0.3805; 0.6354 0.3948 0.1283; 0.6858 0.1595 0.8166; 0.5684 0.1585 0.5713; 0.6860 0.1630 0.3209; 0.5704 0.1565 0.0740; 0.3648 0.8562 0.8751; 0.3840 0.8538 0.6242; 0.3672 0.8551 0.3749; 0.3844 0.8562 0.1255; 0.4308 0.5889 0.8196; 0.3204 0.5847 0.5639; 0.4383 0.5854 0.3268; 0.3165 0.5895 0.0728; 0.3630 0.3559 0.8730; 0.3866 0.3599 0.6224; 0.3684 0.3569 0.3782; 0.3855 0.3544 0.1249; 0.4333 0.0915 0.8220; 0.3179 0.0910 0.5709; 0.4335 0.0905 0.3208; 0.3161 0.0905 0.0703; 0.1095 0.8974 0.8796; 0.1346 0.8952 0.6257; 0.1173 0.8929 0.3748; 0.1330 0.8977 0.1225; 0.1854 0.6643 0.8185; 0.0704 0.6582 0.5717; 0.1872 0.6611 0.3176; 0.0685 0.6587 0.0700; 0.1173 0.3964 0.8744; 0.1335 0.3925 0.6259; 0.1163 0.3950 0.3757; 0.1345 0.3865 0.1248; 0.1832 0.1611 0.8178; 0.0654 0.1597 0.5679; 0.1834 0.1608 0.3183; 0.0620 0.1486 0.0642"}}, "run_times": ["one phase's search with PET-MAD, and its r²SCAN+rVV10 relaxations in our DFT code, 6 runs (96 atoms): 163 to 440 s each on 8 vCPUs (AMD EPYC, Intel Xeon).", "r²SCAN+rVV10 relaxations and responses to fields and strains, for 3 phases, in our DFT code (96 atoms): 3,112 s on 16 vCPUs (Intel Xeon).", "the phases relaxed again in r²SCAN, in our DFT code, with steps from PET-MAD (96 atoms): 274 s on 8 vCPUs (Intel Xeon).", "r²SCAN relaxations and responses to fields and strains, for 3 phases, in our DFT code (96 atoms): 2,137 s on 16 vCPUs (Intel Xeon).", "the phases relaxed again in PBEsol, in our DFT code, with steps from PET-MAD (96 atoms): 202 s on 8 vCPUs (Intel Xeon).", "PBEsol relaxations and responses to fields and strains, for 3 phases, in our DFT code (96 atoms): 2,731 s on 16 vCPUs (Intel Xeon).", "the phases relaxed again in LDA, in our DFT code, with steps from PET-MAD (96 atoms): 292 s on 8 vCPUs (Intel Xeon).", "LDA relaxations and responses to fields and strains, for 3 phases, in our DFT code (96 atoms): 1,056 s on 16 vCPUs (Intel Xeon).", "HSE06 relaxations and responses to fields and strains, for 3 phases, in our DFT code (96 atoms): 334 s on one H100."]}